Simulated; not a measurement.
{"formula": "Mg2Ir5GeB2", "space_group": "P4/mbm", "property": "vacancy", "of": {"defect": "Ir vacancy", "site": ["Ir", "8j", 0.0727, 0.213, 0.5], "charge": 0}, "method": {"name": "r²SCAN supercell, relaxed in a fixed cell", "program": "dft", "known_error": "In 25 pure metals the vacancy's energy was 0.3 eV from the measured one on average and up to 1.1 eV off; no alloy or metallic compound was checked, and of magnetic compounds only two oxides, whose O vacancies were 0.3 and 0.9 eV too high."}, "notes": ["It is in a supercell of 80 atoms that repeats every 11.1 Å.", "In the compound the chemical potential of Ir is at most its element's, and wherever it is lower, the vacancy costs less by as much.", "An element's sites are numbered in the order in which the structure lists them.", "The values leave out spin–orbit coupling."], "structure": {"cell": {"a": 9.407, "c": 2.92}, "sites": [["Mg", "4g", 0.175, 0.675, 0], ["Ir", "2c", 0, 0.5, 0.5], ["Ir", "8j", 0.0727, 0.213, 0.5], ["Ge", "2a", 0, 0, 0], ["B", "4g", 0.375, 0.875, 0]], "relaxed_in": "r²SCAN", "starting_structure": "a calculated one from the Materials Project"}, "values": {"formation_energy_with_its_atom_put_in_its_element_eV": 1.75, "the_same_with_no_atom_moved_eV": 2.08, "element_as": "fcc Ir (space group Fm-3m)", "change_of_net_moment_muB": 0.0}, "ground_state": {"method": "r²SCAN", "program": "dft", "energy_above_hull_meV_per_atom": 0, "magnetic_order": "none"}, "notes_on_the_results": {"notes": ["Of the sites that DFT relaxed, the cheapest is Ir2.", "Relaxing moves the nearest atoms: 2 B by 0.09 Å inwards; 2 Ge by 0.17 Å inwards.", "A learned potential (PET-OMat) gave DFT its first guesses, and found no other low minimum by pushing the atoms around this vacancy. Also relaxed: Ir1, 0.37 eV higher (its largest move is B's 0.17 Å). That comparison is only on the relaxation's coarser k-points."]}, "run_times": {"this_property": ["The learned potential PET-OMat, relaxations of a supercell with a vacancy (79 atoms, 2 defect positions): 42 s on 16 vCPUs (AMD EPYC).", "r²SCAN relaxation in a fixed cell, 3 runs (3×3×3 k-mesh): from 48 s to 2.2 min (both of those: 79 atoms, 5 steps) on 16 vCPUs (Intel Xeon), summing to 4.6 min.", "r²SCAN single point, 8 runs: from 26 s (20 atoms, 576 k-points) to 5.4 min (79 atoms, 3×3×3 k-mesh, spin-polarised) on 16 vCPUs (Intel Xeon), summing to 18 min.", "r²SCAN single point (20 atoms, 108 k-points): 21 s on 4 vCPUs (Intel Xeon).", "Together these used 6.3 vCPU-hours.", "Its runs, timed or not, include those on the perfect crystal, but not any shared ones behind its element's energy."]}}